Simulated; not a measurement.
{"formula": "Ca2Rh", "space_group": "C2/m", "property": "Bader charges", "method": {"name": "r²SCAN, with Bader's analysis of the density", "program": "our DFT code", "known_error": "In our tests on over 100 crystals, our DFT code's and VASP's mean charges of an element differed by 0.01 e in the median, and by about 0.3 e at most, in perchlorates, where our DFT code's match a calculation with all the electrons."}, "notes": ["Sites are numbered by element in the order of the structure's list, and are given only where an element's atoms differ by 0.05 e or more.", "A Bader charge is not an oxidation state: in a salt it's usually smaller, and in an alloy it also counts how the atoms share the space.", "Our own script averages the atoms' charges, and gives any maximum of the density on a bond between two like atoms of a non-metal or metalloid to those atoms.", "Electrons between the atoms, as in an electride, count as an atom's unless the density has a maximum there."], "caution": "The crystal's structure or ground state is in some doubt; see the notes after the results.", "values": {"mean_charges_e": {"Ca": 1.17, "Rh": -2.33}, "charges_of_unlike_sites_e": {"Ca1": 1.26, "Ca2": 1.08}, "mean_basin_volumes_Å3": {"Ca": 18.0, "Rh": 44.2}}, "structure": {"cell": {"a": 11.168, "b": 4.238, "c": 8.107, "beta": 123.29}, "sites": [["Ca", "4i", 0.0841, 0, 0.3748], ["Ca", "4i", 0.3103, 0, 0.9045], ["Rh", "4i", 0.3712, 0, 0.3352]], "relaxed_in": "r²SCAN", "starting_structure": "a calculated one from the Alexandria database"}, "ground_state": {"method": "r²SCAN", "program": "our DFT code", "energy_above_hull_meV_per_atom": 35, "magnetic_order": "none"}, "notes_on_the_results": {"notes": ["The remaining notes are on the crystal's structure and ground state.", "Another structure of this formula, one from Alexandria in space group I4/mcm, lies 18 meV per atom below the crystal."]}, "run_times": {"this_property": ["Our DFT code, r²SCAN single point with Bader charges (6 atoms, 576 k-points): 22 s on 4 vCPUs (AMD EPYC)."]}}